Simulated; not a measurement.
{"formula": "Ru2Si3", "space_group": "Pbcn", "property": "point defect", "of": {"defect": "In on Si's site", "site": ["Si", "8d", 0.1328, 0.3972, 0.3964]}, "method": {"name": "DD-RSH-CAM supercell at one k-point, with the atoms relaxed from where r²SCAN left them after a search in PBEsol, and corrected for its size, with r²SCAN's changes of energy in a larger supercell of 160 atoms", "program": "VASP 6.6.1, with our DFT code for the band gap and the permittivities, and pydefect 0.10.1 for the correction", "known_error": "Four deep acceptors' levels were 0.4 to 1.2 eV deeper than measured; those tests had no larger supercell and no relaxation in the hybrid."}, "notes": ["This method can miss carriers that trap themselves on low-spin Co in its oxides, so it may miss one on Ru here, and a shallow level may in truth be deep.", "Only the nearest neighbours are listed, so longer bonds may be left out. An element's sites are numbered in the order in which the structure lists them.", "A shallow level's depth isn't the hybrid's own, since the model takes its mass and permittivity from the study in r²SCAN.", "The remaining notes are on the crystal's structure and ground state.", "In an intermetallic compound, boride, carbide or silicide of a transition metal, the gap in r²SCAN can be too wide as well as too narrow."], "caution": "Some of these results are doubtful; see the notes after them.", "structure": {"cell": {"a": 11.084, "b": 8.946, "c": 5.536}, "sites": [["Ru", "4c", 0, 0.0399, 0.25], ["Ru", "4c", 0, 0.5761, 0.25], ["Ru", "8d", 0.2456, 0.1877, 0.2372], ["Si", "8d", 0.0739, 0.2062, 0.9428], ["Si", "8d", 0.1328, 0.3972, 0.3964], ["Si", "8d", 0.1792, 0.0631, 0.5869]], "relaxed_in": "r²SCAN", "starting_structure": "a calculated one from the Materials Project"}, "values": {"host_band_gap_eV": 0.87, "stable_charges": [0, -1], "transition_levels": [{"charges": "0/-1", "above_valence_band_eV": 0.0, "below_conduction_band_eV": 0.87, "kind": "shallow acceptor"}]}, "ground_state": {"method": "r²SCAN", "program": "our DFT code", "energy_above_hull_meV_per_atom": 0, "magnetic_order": "none"}, "notes_on_the_results": {"notes": ["Charges from +1 to −1 were calculated, in a supercell of 80 atoms whose images lie 10.5 Å apart. There, at one mean-value k-point, away from Γ, VASP relaxed 38 defect structures with PBEsol, and then, with r²SCAN, the best at each charge that the defect held. A relaxation stops, often at its first step in the second functional, once it is predicted to gain under 4 meV more in the first or 8 meV in the second, and that gain is counted. One that runs out of steps may have up to 50 meV left. The size correction (after Kumagai and Oba) uses a static permittivity of 45 to 81 by axis. Each of three sites of Si had its own search through the charges. The numbers here are for the site Si2, on which the defect costs least in r²SCAN, to within 0.05 eV, at a charge of −1.", "VASP then relaxed the perfect cell and two of the defect's structures in DD-RSH-CAM, on the same lattice. The perfect cell's atoms moved by up to 0.02 Å, which gained 0.07 eV, and the defect's structures were given the same moves beforehand. The valence-band top is the perfect cell's highest level, moved by r²SCAN's step from its k-point to the true top. The gap of 0.87 eV is DD-RSH-CAM's by our DFT code on r²SCAN's structure, less the 0.01 eV by which relaxing narrowed it at the cell's k-point. DD-RSH-CAM's share of exact exchange falls from 100% at short range to 5% at long range, which is the inverse of the crystal's electronic permittivity, and is half way between at 0.3 Å. Where a band edge is made of d levels whose shell isn't full, DD-RSH-CAM's gap can be far too wide: by 1 to 3 eV in the monoxides from MnO to NiO (Liu et al., 2020, J. Phys.: Condens. Matter 32, 015502). In our tests it is 0.7 eV too wide in TiO₂, whose shell is empty, and in LiCoO₂, whose cobalt has no moment, it is 6.5 eV where HSE06 gives 4.2.", "With r²SCAN, VASP also relaxed the states that are stable or nearly so in a larger supercell, of 160 atoms whose images lie 14.2 Å apart, and corrected them likewise. That changed their energies by +0.01 eV at −1. DD-RSH-CAM wasn't run in that cell, and its energies at those charges are given the same changes.", "As the Fermi level rises through the gap, the defect's charge goes from 0 to −1. (0/−1) is shallow: no deeper state of its hole was found, and a hydrogen-like model with a calculated band mass of 0.3 free-electron masses binds it by under 0.01 eV. No positive state was found to be stable in the gap.", "Counting from the valence-band top, the study from r²SCAN's energies, in HSE06's gap of 1.1 eV, has (0/−1) shallow, under 0.01 eV from the valence-band top by a hydrogen-like model.", "At a charge of −1, it has 4 Ru at 2.48 to 2.67 Å and 4 Si at 2.82 to 3.00 Å, where Si had 4 Ru at 2.33 to 2.45 Å and 4 Si at 2.73 to 3.08 Å.", "In DD-RSH-CAM some of the charge is in a band at a charge of 0, so that state is left out.", "The defect's own relaxation in DD-RSH-CAM gained 0.01 eV at −1.", "The levels on the other sites are only for information, and are from r²SCAN's energies in the first supercell, counted from HSE06's valence-band top. On Si1 it costs 0.34 eV more in mid-gap, and has (0/−1) shallow, under 0.01 eV from the valence-band top by a hydrogen-like model. On Si3 it costs 0.40 eV more in mid-gap, and has (0/−1) shallow, under 0.01 eV from the valence-band top by a hydrogen-like model.", "These further numbers aren't settled. A state at a charge of 0 isn't counted, since some of the charge is in a band. If it is counted, then by DD-RSH-CAM's own states, at 0 and −1, (0/−1) lies 0.24 eV inside the valence band. The energy of so spread a hole depends on the cell. At its one k-point, the perfect crystal's highest filled level lies 0.44 eV below the valence-band top, and the hole gains up to 0.10 eV by exchange with itself.", "The remaining notes are on the crystal's structure and ground state.", "Learned potentials relaxed some other structures of this formula and put them higher, and DFT didn't calculate them, so one may still be lower."]}, "run_times": {"this_property": ["Our DFT code, r²SCAN DFPT permittivity and Born charges with their ground state (40 atoms, 90 k-points, further k-points of its own for the field's response): 7.2 min on 16 vCPUs (AMD EPYC).", "Our DFT code, RPA@r²SCAN dielectric matrix at one q-point with its ground state (40 atoms, 2 k-points, 2,290 empty bands, 100 eV screening cutoff): 2.4 min on 16 vCPUs (AMD EPYC).", "Our DFT code, DD-RSH-CAM single point (40 atoms, 45 k-points): 5.0 min on 32 vCPUs (AMD EPYC).", "Our DFT code, DD-RSH-CAM's screened stand-in single point with band energies (40 atoms, 45 k-points, bands at 4 k-points): 7.8 min on 32 vCPUs (AMD EPYC).", "Our DFT code, r²SCAN single point (40 atoms, 16 k-points): 28 s on 4 vCPUs (AMD EPYC).", "Our DFT code, HSE06 single point with band energies (40 atoms, 45 k-points, bands at 4 k-points): 5.8 min on 32 vCPUs (AMD EPYC).", "Our DFT code, r²SCAN single point with band energies (40 atoms, 32 k-points, bands at 4 k-points): 14 s on 16 vCPUs (AMD EPYC).", "Our DFT code, r²SCAN DFPT Γ-point phonons, permittivity and Born charges with their ground state (40 atoms, 90 k-points, further k-points of its own for the field's response): 9.1 min on 16 vCPUs (AMD EPYC).", "pydefect, finite-size charge corrections, 38 runs: 2 to 3 s each on 4 vCPUs, summing to 86 s.", "Its runs, timed or not, include those on the perfect crystal, and the semilocal search for the defect's structures."]}}